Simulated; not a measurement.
{"formula": "Ca2Ru3O8", "space_group": "C2/m", "property": "a calculation that gave no result", "of": {"calculation": "magnetocrystalline anisotropy", "settings": {"functional": "r2SCAN", "self-consistent": false}}, "method": {"name": "magnetocrystalline anisotropy, for the crystal as relaxed in r²SCAN", "program": "dft"}, "notes": ["The remaining notes are on the crystal's structure and ground state.", "r²SCAN can choose the wrong magnetic order, or give one to a crystal that really has none."], "caution": "The crystal's structure or ground state is in some doubt; see the notes after the results.", "structure": {"cell": {"a": 11.111, "b": 6.291, "c": 5.068, "beta": 110.21}, "sites": [["Ca", "4i", 0.2776, 0, 0.8402], ["Ru", "2a", 0, 0, 0], ["Ru", "4h", 0, 0.258, 0.5], ["O", "4i", 0.0982, 0, 0.4168], ["O", "4i", 0.4014, 0, 0.5588], ["O", "8j", 0.1086, 0.2183, 0.9]], "relaxed_in": "r²SCAN", "starting_structure": "a calculated one from the Open Quantum Materials Database"}, "ground_state": {"method": "r²SCAN", "program": "dft", "energy_above_hull_meV_per_atom": 35, "magnetic_order": "antiferromagnetic"}, "notes_on_the_results": {"notes": ["The anisotropy is not settled, since second variation couldn't be solved, and self-consistent runs alone aren't made for an order of so low a symmetry. The finest k-mesh has 64 points, with a smearing of 0.05 eV.", "The remaining notes are on the crystal's structure and ground state.", "The crystal's relaxation began in space group P1 with 13 atoms in the primitive cell, and ended within 0.03 Å of the higher symmetry of space group C2/m.", "Without a U, the gap in r²SCAN of a compound with moments on an open d shell can be several times too narrow.", "The ground state leaves out spin–orbit coupling, which is strong on Ru, and can change or remove the moments, and with them the order and any gap."]}, "run_times": {"this_calculation": ["r²SCAN single point with force-theorem magnetic anisotropy, stopped by an error (26 atoms, 64 k-points, spin-polarised): 70 s on 16 vCPUs (AMD EPYC).", "r²SCAN single point (26 atoms, 64 k-points, spin-polarised): 26 s on 16 vCPUs (AMD EPYC).", "pymatgen, Ewald sums of magnetic dipoles: 1 s on 4 vCPUs (Intel Xeon).", "Together these used 26 vCPU-minutes."]}}